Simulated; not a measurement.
{"formula": "ScNb4C4", "space_group": "I4/m", "property": "Bader charges", "method": {"name": "r²SCAN, with Bader's analysis of the density", "program": "our DFT code", "known_error": "In our tests on over 100 crystals, our DFT code's and VASP's mean charges of an element differed by 0.01 e in the median, and by about 0.3 e at most, in perchlorates, where our DFT code's match a calculation with all the electrons."}, "notes": ["A Bader charge is not an oxidation state: in a salt it's usually smaller, and in an alloy it also counts how the atoms share the space.", "Our own script averages the atoms' charges, and gives any maximum of the density on a bond between two like atoms of a non-metal or metalloid to those atoms.", "Electrons between the atoms, as in an electride, count as an atom's unless the density has a maximum there."], "structure": {"cell": {"a": 7.18, "c": 4.446}, "sites": [["Sc", "2a", 0, 0, 0], ["Nb", "8h", 0.1808, 0.3841, 0], ["C", "8h", 0.0992, 0.6973, 0]], "relaxed_in": "r²SCAN", "starting_structure": "a calculated one from the Alexandria database"}, "values": {"mean_charges_e": {"Sc": 1.57, "Nb": 1.52, "C": -1.91}, "mean_basin_volumes_Å3": {"Sc": 10.4, "Nb": 13.5, "C": 12.5}}, "ground_state": {"method": "r²SCAN", "program": "our DFT code", "energy_above_hull_meV_per_atom": 0, "magnetic_order": "none"}, "run_times": {"this_property": ["Our DFT code, r²SCAN single point with Bader charges (9 atoms, 768 k-points): 22 s on 4 vCPUs (AMD EPYC)."]}}